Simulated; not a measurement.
{"property": "binding of a point defect to a dislocation", "host": "GaP", "host_structure": "zinc-blende", "dislocation": "30° Shockley partial", "burgers_vector": "1/6⟨112⟩, 2.23 Å long", "line": "⟨110⟩", "glide_plane": "{111}", "core": "Ga core", "form": "glide set, with its core atoms paired along the line", "defect": "interstitial H", "series": ["Interstitials at the 30° Shockley partial (Ga core) in GaP, by defect", "Interstitial H at the dislocations of GaP, by dislocation"], "definition": "The defect's energy in the perfect crystal less that at its best place found at the core, each over the same cell without it, so that a positive value means attraction. The defect is defined by the atoms added and removed, and may take any shape. The main value has the Fermi level at the middle of each method's own gap, and on each side the charge that HSE06 makes stable there, among those found. The cores' own bands keep their filling.", "cell": "A periodic cell of 576 atoms, 15.4 Å long along the line, has two straight dislocations of opposite sign, joined by a ribbon of intrinsic stacking fault. Each lies 19 Å from the nearest other, and the cell was strained to cancel its mean stress, except along the line. The two cores are chemically unlike, and can carry opposite charges, which shifts each one's electrostatic potential. One dislocation takes the defect.", "method": "Plane-wave PAW DFT in our DFT code, at 0 K, with no vibrations or spin–orbit coupling. Every run has a cutoff of 330 eV (the middle of its fade, and below the program's default for many elements) and Gaussian smearing of 0.01 eV. r²SCAN relaxed the structures, at its own lattice. The values in HSE06 and a dielectric-dependent r²SCAN hybrid (10.7% exact exchange, which is 1/ε∞ in r²SCAN) are single points on those. Each supercell's energy follows our DFT code's search for lower electronic states, magnetic ones included. The reference is a perfect supercell of 576 atoms with the same length along the line. Forces are under 0.02 eV/Å, at the k-point (¼, ¼, ¼). Charged cells have Kumagai and Oba's correction, with r²SCAN's static permittivity (a mean of 11.4), and the two cells are aligned by the potential at the atoms farthest from the cores. A charge counts only where our own test finds its carriers bound to the defect, and not spread through the cell or along a core. A carrier that only a hybrid's own relaxation would trap is missed.", "search": "At the core the learned potential PET-MAD made 96 relaxations, from unlike hollows and other places and from random leaps. At each charge of the main search another learned potential relaxed 76 starts. DFT relaxed 13 structures: the lowest of those, and at other charges its own lowest and some with a bond opened, and some for their likeness to the crystal's best. The perfect crystal was searched likewise, with 10 in DFT.", "known_errors": "This kind of calculation missed its small check against measurements. In Si, r²SCAN binds neutral O 44% and neutral B 90% more strongly than measured, and neutral Au 53% more weakly, though measurements average over sites. A weaker check of sites, mostly against images of nitride alloys, passed with 9 of 10: in eight cases in GaN, AlN and diamond (four from one experiment) r²SCAN puts the solute on the observed side of the core, as its size alone would, and in GaN it picks the dislocation that gathers more Al, but not the one that gathers more Mg. Binding energies in other hosts, and the charge levels, are unchecked. In 15 repeats, a cell with 1.8 times the atoms changed r²SCAN's binding by 0.025 eV (3%) on average, and by up to 0.08 eV (20%) for a charged dopant in GaAs. In 5, a longer line changed it by 0.016 eV (1%) on average. In 29 random cases, two searches from different seeds, one twice as wide and neither with exchanges of atoms, gave main values within 0.05 eV in 25. For a vacancy and an interstitial in SiC they differed by 0.6 and 0.7 eV (19 and 66%). In 6 cases the energy at some charge differed by over 0.1 eV, so the other charges and the levels are less sure. On 67 bindings in 14 semiconductors, r²SCAN in VASP differed by 0.024 eV (2%) on average, and at most by 0.18 eV (43%), for Cu in InP. That leaves out five in which VASP ended in another spin state, and those in which it gave no value. In 58 tests of r²SCAN, PBEsol and RPBE on small cells, these settings gave forces within 0.5% of those at 600 eV with the default cores.", "doubts": ["A charged defect's binding here includes the electrostatic potential of a charged line, which depends on the distance to the other core, and in a real crystal on its screening."], "charge": {"at_the_core": 1, "in_the_perfect_crystal": 1}, "binding_energy_eV": {"r²SCAN": 1.65, "HSE06": 1.65, "dielectric-dependent r²SCAN hybrid": 1.69}, "agreement": "All find attraction. They span 0.04 eV, or 2% of their mean size.", "by_charge": {"+2": {"r²SCAN at the core": "2 Ga at 1.68 Å, 1.0 μB, but not stable while the clean core is neutral, so the core itself may hold these carriers", "r²SCAN in the perfect crystal": "not calculated"}, "+1": {"r²SCAN at the core": "2 Ga at 1.68 Å, 0.0 μB", "r²SCAN in the perfect crystal": "1 P at 1.42 Å, 0.0 μB", "binding_eV": {"r²SCAN": 1.65, "HSE06": 1.65}}, "0": {"r²SCAN at the core": "changes the other dislocation's bonds, probably by passing carriers to it", "r²SCAN in the perfect crystal": "1 P at 1.50 Å, 1.0 μB"}, "−1": {"r²SCAN at the core": "1 Ga at 1.66 Å, 0.0 μB, but not stable while the clean core is neutral, so the core itself may hold these carriers", "r²SCAN in the perfect crystal": "1 Ga at 1.72 Å, 0.0 μB"}, "−3": {"r²SCAN at the core": "changes the other dislocation's bonds, probably by passing carriers to it", "r²SCAN in the perfect crystal": "not calculated"}}, "charge_levels": {"about": "Transitions between the charges that count, in eV above the perfect crystal's valence edge, so with no shallow, hydrogen-like ones. HSE06 has only the charges that r²SCAN makes stable in or near its gap, at the core or in the crystal. The core's are given only within the window in which the clean core stays neutral, as judged by the clean array's bands and by opening a bond to trap two carriers.", "r²SCAN": {"crystal's_gap": 1.85, "in_the_perfect_crystal": {"+1/−1": 1.03}, "window": [0.42, 1.47], "at_the_core": "none found", "binding_eV_with_the_Fermi_level_at_the_window's_ends": [1.65, 0.77]}, "HSE06": {"crystal's_gap": 2.23, "in_the_perfect_crystal": {"+1/−1": 1.3}, "window": [0.71, 1.96], "at_the_core": "none found", "binding_eV_with_the_Fermi_level_at_the_window's_ends": [1.65, 0.33]}}, "by_place": {"about": "r²SCAN's binding at each unlike place that it relaxed, with the charge +1 there and in the perfect crystal.", "columns": ["x from the core's middle (Å)", "y", "the clean site's volume (% over the crystal's)", "nearest atoms", "binding (eV)"], "rows": [[0.1, 0.7, 0.3, "2 Ga at 1.68 Å", 1.65], [0.9, 0.3, 2.5, "1 P at 1.43 Å", 0.75], [-0.6, -3.0, 4.0, "1 P at 1.43 Å", 0.64], [-0.6, -3.0, 3.9, "1 P at 1.43 Å", 0.62]]}, "structures_in_r²SCAN": {"about": "Of the main states. Atoms are given in Å from the guest, with z along the line, and at the core y normal to {111}. The crystal's nearest neighbours are 2.36 Å apart. An interstitial's clean site is the six nearest atoms of the clean cell. A Löwdin charge depends on its basis, and suits only a comparison of the two places.", "clean_core": {"period_ang": 7.71, "in_7.71_ang_of_line": {"rings_of_3_4_5_or_7_atoms": {"5": 3}, "atoms_without_their_four_usual_neighbours": {"Ga bonded to 1 Ga and 3 P": 2}}, "shortest_and_longest_bonds_ang": {"Ga–P": [2.32, 2.46], "Ga–Ga": [2.48, 2.48]}, "least_and_greatest_bond_angle_deg": [88, 128]}, "at_the_core": {"ang_from_the_core's_middle": 0.7, "side": "the extra half-plane's (compressed)", "clean_site's_Voronoi_volume_percent_over_the_crystal's": 0.3, "electron's_potential_energy_at_the_clean_site_over_the_far_atoms'_eV": 0.49, "nearest_atoms": "2 Ga at 1.68 Å", "host_atoms_that_moved_over_0.3_bonds": 0, "Lowdin_charge_e": -0.13, "moment_added_to_the_cell_muB": 0.0, "charge_correction_eV": 0.07, "atoms": ["H 0.00 0.00 0.00", "Ga 0.04 0.01 1.68", "Ga -0.05 0.02 -1.68", "P 2.09 -1.04 1.61", "P -2.10 -1.03 -1.62", "P -0.01 2.31 -1.90", "P 0.02 2.30 1.98", "P 1.94 -1.01 -2.29", "Ga 3.14 -0.22 -0.35", "P -1.97 -0.99 2.28", "Ga -3.16 -0.22 0.34", "Ga -1.10 3.05 0.07", "P -3.26 2.14 0.22", "P 3.27 2.15 -0.16", "Ga 1.75 -3.38 1.19", "Ga -1.77 -3.36 -1.24", "Ga 2.23 3.01 1.81", "P -0.54 -4.07 0.77"]}, "in_the_perfect_crystal": {"nearest_atoms": "1 P at 1.42 Å", "host_atoms_that_moved_over_0.3_bonds": 0, "Lowdin_charge_e": -0.02, "moment_added_to_the_cell_muB": 0.0, "charge_correction_eV": 0.07, "atoms": ["H 0.00 0.00 0.00", "P 0.01 1.42 0.00", "Ga 0.02 -1.88 0.00", "Ga -1.14 1.93 -2.01", "Ga -1.14 1.93 2.01", "Ga 2.33 1.92 0.00", "P -2.27 -2.14 0.00", "P 1.16 -2.14 -1.98", "P 1.16 -2.14 1.98", "P -3.33 1.06 -1.93", "P -3.33 1.06 1.93", "P 0.02 1.06 -3.86", "P 0.02 1.06 3.86", "P 3.36 1.06 -1.93", "P 3.36 1.06 1.93", "Ga -3.33 -1.30 -1.96", "Ga -3.33 -1.30 1.96", "Ga -0.01 -1.30 -3.87", "Ga -0.01 -1.30 3.87", "Ga 3.38 -1.30 -1.91", "Ga 3.38 -1.30 1.92"]}}, "run_times": ["r²SCAN relaxation of the host alone in the dipole's cell, with a search for lower electronic states, in our DFT code (576 atoms): 46 s on one H200.", "a search of a defect's sites and shapes, with the learned potential PET-MAD, 2 runs (576 atoms): 500 to 1,140 s each on 16 vCPUs (AMD EPYC).", "r²SCAN relaxation of the defect in the dipole's cell, with a search for lower electronic states, in our DFT code, 13 runs (577 atoms): 41 to 184 s each on one H100.", "relaxations with a learned potential, and not DFT, 11 runs (577 atoms): 12 to 22 s each on one shared H100.", "HSE06 single point of the defect in the dipole's cell, with a search for lower electronic states, in our DFT code, 3 runs (577 atoms): 86 to 90 s each on one H100.", "HSE06 single point of the host alone in the dipole's cell, with a search for lower electronic states, in our DFT code (576 atoms): 86 s on one H100.", "r²SCAN relaxation of carriers that the clean core traps, in the dipole's cell, with a search for lower electronic states, in our DFT code, 2 runs (576 atoms): 43 to 76 s each on one H100.", "HSE06 single point of carriers that the clean core traps, in the dipole's cell, with a search for lower electronic states, in our DFT code (576 atoms): 87 s on one H100.", "dielectric-dependent r²SCAN hybrid single point of the defect in the dipole's cell, with a search for lower electronic states, in our DFT code (577 atoms): 118 s on one H100.", "dielectric-dependent r²SCAN hybrid single point of the host alone in the dipole's cell, with a search for lower electronic states, in our DFT code (576 atoms): 116 s on one H200.", "r²SCAN relaxation of the host alone in the perfect supercell, with a search for lower electronic states, in our DFT code (576 atoms): 35 s on one H200.", "r²SCAN relaxation of the defect in the perfect supercell, with a search for lower electronic states, in our DFT code, 10 runs (577 atoms): 42 to 92 s each on one H100.", "HSE06 single point of the defect in the perfect supercell, with a search for lower electronic states, in our DFT code, 2 runs (577 atoms): 89 to 92 s each on one H100.", "HSE06 single point of the host alone in the perfect supercell, with a search for lower electronic states, in our DFT code (576 atoms): 79 s on one H200.", "dielectric-dependent r²SCAN hybrid single point of the defect in the perfect supercell, with a search for lower electronic states, in our DFT code (577 atoms): 123 s on one H100.", "dielectric-dependent r²SCAN hybrid single point of the host alone in the perfect supercell, with a search for lower electronic states, in our DFT code (576 atoms): 112 s on one H200."]}